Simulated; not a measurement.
{"material": "GaN with Sc on 41.7% of the cation sites, as a (0001) film at -2% biaxial strain", "wanted": "its permittivity, stiffness and piezoelectric constants", "series": ["GaN with n Sc on cation sites, in a cell of 48 formula units, as a film at -2% strain: the number n changes", "GaN with 20 Sc on cation sites, in a cell of 48 formula units, as a film: the strain changes"], "method": "Plane-wave PAW DFT in our DFT code, at 0 K, in a neutral periodic cell of 48 formula units, Ga28Sc20N48, with a smooth cutoff centred at 570 eV (510 in HSE06). Structures were searched with the learned potential PET-MAD, and relaxed on the forces of r²SCAN+rVV10. The cations are in one fixed quasi-random arrangement. The film is a bulk cell with no surfaces, whose plane is held at this strain from the same composition's stress-free wurtzite phase (positive is tensile). Its height is free. Values in r²SCAN, PBEsol and LDA are each relaxed again in that functional, on its own lattice. Gaps are between the last filled and the first empty level on four k-points that include Γ, after a search for lower electronic states, and HSE06's are on the r²SCAN+rVV10 structures. Optical permittivities and Born charges are by perturbation theory, on k-points that our DFT code refines. The ions' harmonic response, the stiffness and the Berry phases are by finite differences on a shifted 2×2×2 k-mesh.", "definitions": "Permittivities are relative and at fixed strain, stiffnesses are at fixed field, and piezoelectric constants are the proper ones. All are those of one domain, with no part from moving walls, hopping defects or a change of phase. Axis 3 is c, from a cation to the anion that it bonds along c, and the tensors are averaged about it. d33f = e33/C33 and e31f = e31 − e33·C13/C33 are a clamped film's, kt² = e33²/(e33² + ε₀·ε33·C33), and the sound speed is the longitudinal one at open circuit. Stiffnesses are the slopes of the stress in the strained state, and C13 is that of σ3. The effective polar frequency is that at which one vibration with all the Born charges' strength would give the ions' part of the permittivity. The shifts are means along axis 3, for a field or a strain along it, and linearity is tested only there. Coordinations are Hoppe's effective ones.", "known_errors": ["Mean errors of r²SCAN+rVV10 against measurements at room temperature, with marks that were set beforehand: undoped wurtzites' stiffness, 5% on 15 values (mark 10%); undoped wurtzites' piezoelectric constants, 17% on 6 values (mark 20%); undoped wurtzites' static permittivity, 8% on 5 values (mark 15%); d33 in wurtzite alloys other than AlScN, 57% on 4 values (mark 30%), which misses; their gain in d33, 37% on 6 changes with doping (mark 50%); wurtzites' optical permittivity, 12% on 11 values (mark 10%) and 37% on 5 changes with doping (mark 50%), which misses.", "For GaN alone, the sizes were off by these amounts: static permittivity +0 to +1% (2 values); stiffness −2 to +5% (5 values); optical permittivity +1% (1 value).", "Most alloys' measured values are films' or resonators', and laboratories differ by up to about half, so that error may not all be the method's. Strained films, GaN's piezoelectric constants and hosts other than AlN, GaN and ZnO weren't checked against measurements.", "Against denser k-meshes, in three alloys, the semilocal permittivities, stiffnesses and e33 moved by 0.2% at most, and the shears' e by under 2%.", "In 8 polar cells VASP, along our DFT code's patterns of shifts, differed on average by 12.6% in the ions' part of ε33, 1.2% in e33 and 0.3% in C33.", "In 12 nitride alloys, the standard deviation between two or three quasi-random arrangements was 0 to 8% in e33, 1 to 12% in d33f and 0 to 5% in ε33."], "phases": {"wurtzite": {"static_permittivity_33": {"r²SCAN+rVV10": 12.48, "r²SCAN": 12.54, "PBEsol": 13.19, "LDA": 12.86}, "static_permittivity_11": {"r²SCAN+rVV10": 10.58, "r²SCAN": 10.64, "PBEsol": 11.2, "LDA": 10.94}, "optical_permittivity_33": {"r²SCAN+rVV10": 5.96, "r²SCAN": 5.94, "PBEsol": 6.48, "LDA": 6.42}, "optical_permittivity_11": {"r²SCAN+rVV10": 5.77, "r²SCAN": 5.75, "PBEsol": 6.26, "LDA": 6.21}, "e33_C_per_m2": {"r²SCAN+rVV10": 1.23, "r²SCAN": 1.14, "PBEsol": 1.19, "LDA": 1.3}, "e31_C_per_m2": {"r²SCAN+rVV10": -0.63, "r²SCAN": -0.6, "PBEsol": -0.61, "LDA": -0.64}, "e15_C_per_m2": {"r²SCAN+rVV10": -0.37, "r²SCAN": -0.35, "PBEsol": -0.36, "LDA": -0.38}, "d33f_pm_per_V": {"r²SCAN+rVV10": 4.82, "r²SCAN": 4.41, "PBEsol": 4.88, "LDA": 5.11}, "e31f_C_per_m2": {"r²SCAN+rVV10": -1.28, "r²SCAN": -1.17, "PBEsol": -1.25, "LDA": -1.36}, "thickness_coupling_kt2_percent": {"r²SCAN+rVV10": 5.1, "r²SCAN": 4.3, "PBEsol": 4.8, "LDA": 5.5}, "C33_GPa": {"r²SCAN+rVV10": 256, "r²SCAN": 258, "PBEsol": 244, "LDA": 255}, "C11_GPa": {"r²SCAN+rVV10": 289, "r²SCAN": 288, "PBEsol": 275, "LDA": 290}, "C12_GPa": {"r²SCAN+rVV10": 154, "r²SCAN": 150, "PBEsol": 148, "LDA": 159}, "C13_GPa": {"r²SCAN+rVV10": 134, "r²SCAN": 131, "PBEsol": 130, "LDA": 141}, "C44_GPa": {"r²SCAN+rVV10": 64, "r²SCAN": 64, "PBEsol": 60, "LDA": 62}, "sound_speed_along_c_km_per_s": {"r²SCAN+rVV10": 7.37, "r²SCAN": 7.38, "PBEsol": 7.18, "LDA": 7.26}, "gap_eV": {"r²SCAN+rVV10": 3.22, "r²SCAN": 3.23, "PBEsol": 2.77, "LDA": 2.95, "HSE06": 4.04}, "lattice_constants_A": {"r²SCAN+rVV10": [3.266, 5.305], "r²SCAN": [3.271, 5.321], "PBEsol": [3.265, 5.304], "LDA": [3.237, 5.253]}, "what_explains_them_in_r²SCAN+rVV10": {"c_over_a": 1.624, "mean_u": 0.3797, "least_and_most_buckling_of_a_column_A": [0.52, 0.71], "volume_per_cation_site_A3": 24.51, "density_g_per_cm3": 4.974, "by_element": {"Ga": {"coordination": 4.0, "bond_A": 1.951, "bader_charge_e": 1.64, "born_charge_11_33_e": [2.71, 2.82], "shift_against_N_pm_per_MV_per_cm": 0.27, "shift_against_N_pm_per_percent_of_strain": 0.66}, "Sc": {"coordination": 4.0, "bond_A": 2.063, "bader_charge_e": 1.88, "born_charge_11_33_e": [3.07, 3.2], "shift_against_N_pm_per_MV_per_cm": 0.33, "shift_against_N_pm_per_percent_of_strain": 1.78}, "N": {"coordination": 3.9, "bond_A": 1.99, "bader_charge_e": -1.74, "born_charge_11_33_e": [-2.86, -2.98]}}, "mean_stress_in_the_plane_GPa": -5.5, "effective_polar_frequency_11_33_per_cm": [554, 495], "ions'_part_of_the_permittivity_33": {"linear": 6.52, "between fields of ±1 MV/cm": 6.52}, "with_the_ions_clamped": {"e33_C_per_m2": -0.99, "C33_GPa": 361}, "ions'_part_of_e33_C_per_m2": {"linear": 2.23, "between strains of ±0.5%": 2.23}}}}, "changes": {"from": "GaN with Sc on 41.7% of the cation sites, as a (0001) film at 0% biaxial strain", "the wurtzite phase's static permittivity along c": {"r²SCAN+rVV10": -1.3, "r²SCAN": -1.24, "PBEsol": -1.37, "LDA": -1.4, "methods_agree_on_the_sign": "yes"}, "the wurtzite phase's e33, in C/m²": {"r²SCAN+rVV10": -0.76, "r²SCAN": -0.72, "PBEsol": -0.77, "LDA": -0.81, "methods_agree_on_the_sign": "yes"}, "the wurtzite phase's d33 with its plane clamped, in pm/V": {"r²SCAN+rVV10": -5.11, "r²SCAN": -4.67, "PBEsol": -5.39, "LDA": -5.7, "methods_agree_on_the_sign": "yes"}, "the wurtzite phase's thickness coupling kt², in %": {"r²SCAN+rVV10": -8.8, "r²SCAN": -7.8, "PBEsol": -8.7, "LDA": -9.8, "methods_agree_on_the_sign": "yes"}, "the wurtzite phase's C33, in GPa": {"r²SCAN+rVV10": 55, "r²SCAN": 53, "PBEsol": 53, "LDA": 59, "methods_agree_on_the_sign": "yes"}}, "r²SCAN+rVV10_structure_of_the_wurtzite_phase": {"cell_A": [[9.799, 0.0, 0.0], [0.0, 11.315, 0.0], [0.0, 0.0, 10.611]], "fractional_positions": {"Ga": "0.9981 0.0033 0.9957; 0.1662 0.2445 0.9968; 0.9943 0.0039 0.5036; 0.1568 0.2520 0.5044; 0.9960 0.1676 0.7516; 0.1612 0.4135 0.7501; 0.9967 0.6683 0.2564; 0.1604 0.9194 0.2525; 0.9935 0.4969 0.5071; 0.9958 0.6673 0.7463; 0.1615 0.9196 0.7491; 0.3331 0.1701 0.2561; 0.5034 0.4124 0.2567; 0.5075 0.2494 0.5022; 0.5019 0.7511 0.9986; 0.5064 0.9205 0.2521; 0.5030 0.9149 0.7494; 0.8333 0.2498 0.9945; 0.6735 0.0008 0.5046; 0.8342 0.2498 0.5091; 0.6723 0.1643 0.7481; 0.8330 0.4159 0.7498; 0.6644 0.4981 0.9979; 0.8364 0.9133 0.2540; 0.6763 0.4995 0.5039; 0.8327 0.7486 0.5027; 0.6722 0.6678 0.7527; 0.8377 0.9177 0.7458", "Sc": "0.0014 0.1607 0.2478; 0.1637 0.4130 0.2495; 0.9960 0.4957 0.9908; 0.1584 0.7562 0.0011; 0.1568 0.7540 0.4975; 0.3320 0.9995 0.0052; 0.5022 0.2517 0.0001; 0.3337 0.0040 0.4869; 0.3300 0.1629 0.7423; 0.5068 0.4166 0.7427; 0.3354 0.4974 0.0020; 0.3344 0.6720 0.2486; 0.3315 0.4950 0.4960; 0.5100 0.7533 0.5029; 0.3312 0.6702 0.7522; 0.6726 0.9978 0.9940; 0.6687 0.1638 0.2553; 0.8317 0.4176 0.2511; 0.8340 0.7513 0.9960; 0.6678 0.6669 0.2463", "N": "0.9971 0.9907 0.1810; 0.1733 0.2419 0.1812; 0.9949 0.1669 0.4461; 0.1513 0.4130 0.4442; 0.9989 0.0041 0.6879; 0.1536 0.2523 0.6877; 0.9985 0.1678 0.9383; 0.1672 0.4052 0.9354; 0.9993 0.5100 0.1860; 0.1570 0.7556 0.2005; 0.9880 0.6583 0.4414; 0.1520 0.9265 0.4344; 0.9980 0.5003 0.6942; 0.1551 0.7558 0.6944; 0.9984 0.6645 0.9280; 0.1590 0.9263 0.9328; 0.3339 0.0017 0.2083; 0.4949 0.2497 0.1978; 0.3311 0.1841 0.4436; 0.5159 0.4130 0.4439; 0.3334 0.9868 0.6855; 0.5096 0.2421 0.6862; 0.3298 0.1676 0.9368; 0.5058 0.4197 0.9352; 0.3413 0.4956 0.2020; 0.5022 0.7626 0.1839; 0.3346 0.6707 0.4456; 0.5147 0.9239 0.4351; 0.3242 0.4960 0.6925; 0.5113 0.7510 0.6969; 0.3350 0.6719 0.9506; 0.5002 0.9110 0.9330; 0.6729 0.9928 0.1908; 0.8351 0.2496 0.1788; 0.6725 0.1652 0.4514; 0.8343 0.4115 0.4492; 0.6699 0.9984 0.6910; 0.8337 0.2506 0.6933; 0.6738 0.1685 0.9326; 0.8213 0.4113 0.9340; 0.6576 0.4947 0.1820; 0.8414 0.7533 0.1923; 0.6768 0.6604 0.4411; 0.8349 0.9153 0.4421; 0.6801 0.5075 0.6872; 0.8336 0.7525 0.6895; 0.6605 0.6616 0.9392; 0.8445 0.9199 0.9274"}}, "run_times": ["one phase's search with PET-MAD, and its r²SCAN+rVV10 relaxations in our DFT code, 2 runs (96 atoms): 163 to 249 s each on 4 vCPUs (AMD EPYC).", "one phase's r²SCAN+rVV10 relaxations in our DFT code as a clamped film, with starts and steps from PET-MAD (96 atoms): 96 s on 8 vCPUs (Intel Xeon).", "r²SCAN+rVV10 relaxations and responses to fields and strains, for 1 phase, in our DFT code (96 atoms): 101 s on one H200.", "the phases relaxed again in r²SCAN, in our DFT code, with steps from PET-MAD (96 atoms): 173 s on 8 vCPUs (AMD EPYC).", "r²SCAN relaxations and responses to fields and strains, for 1 phase, in our DFT code (96 atoms): 86 s on one H200.", "the phases relaxed again in PBEsol, in our DFT code, with steps from PET-MAD (96 atoms): 78 s on 8 vCPUs (AMD EPYC).", "PBEsol relaxations and responses to fields and strains, for 1 phase, in our DFT code (96 atoms): 80 s on one H200.", "the phases relaxed again in LDA, in our DFT code, with steps from PET-MAD (96 atoms): 92 s on 8 vCPUs (AMD EPYC).", "LDA relaxations and responses to fields and strains, for 1 phase, in our DFT code (96 atoms): 57 s on one H200.", "HSE06 single points in our DFT code, with a search for lower electronic states (96 atoms): 14 s on one H200."]}